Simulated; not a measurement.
{"formula": "Ba5Sn3", "space_group": "I4/mcm", "property": "orbital make-up of the electronic states", "method": {"name": "r²SCAN, with Löwdin's projections of the states", "program": "our DFT code", "known_error": "In our tests on 61 crystals, our DFT code and VASP agreed within 0.05 eV on a centre and 1 point on a share nine times in ten, but another choice of orbitals often changes a share by 10 to 60% of itself, and typically moves a centre by 0.1 eV, or by 0.3 for an early metal's d and 0.7 for a metal's p."}, "notes": ["Our DFT code projects the states on free atoms' orbitals, made orthogonal by Löwdin's method, and our own script averages over energy, so counts and shares are approximate.", "A shell's centre is the mean energy of the middle 80% of its filled states, over all its element's atoms, and its marks are the means around their 10% and 90% points. Its count includes its share of the bonds, so a formally empty shell has one too.", "Energies are from the Fermi level, and states are counted down to −17 eV. A shell may have gaps between its marks, so its centre is a mean and needn't be a level. Weight in a distant band can pull a mark far out, and the centre too.", "Densities of states are of both spins, and are converged to about 5%, except beside narrow peaks and in dips. Those at the Fermi level are averaged over about 0.1 eV, so beside a steep edge they take in its tail.", "The rest of the states lies in shells that aren't named, such as most elements' outer s, or in no orbital, as between the atoms. Most metals' empty p shells aren't projected on, so their neighbours' counts and shares take in part of that weight.", "The empty d shell of Ba is projected on for the shares, and not for the counts.", "The d shell of Ba is wide enough to take in part of the neighbours' states, so its weight at the Fermi level can be too high.", "These states are calculated without spin–orbit coupling, which would split Ba 5p and Sn 5p."], "values": {"filled_shells": {"Ba 5p": {"electrons_per_atom": 6.0, "centre_eV": -14.28, "lower_mark_eV": -14.6, "upper_mark_eV": -14.1}, "Sn 5s": {"electrons_per_atom": 1.7, "centre_eV": -6.5, "lower_mark_eV": -7.6, "upper_mark_eV": -5.4}, "Sn 5p": {"electrons_per_atom": 4.1, "centre_eV": -1.13, "lower_mark_eV": -2.9, "upper_mark_eV": -0.4}}, "states_at_the_fermi_level_per_eV_per_atom": 0.21, "mean_states_per_eV_per_atom_in_ranges_from_the_fermi_level": {"−1.5 to 0 eV": 0.93, "−0.3 to 0 eV": 0.19, "0 to 0.3 eV": 0.4, "0 to 1.5 eV": 0.93}, "shares_at_the_fermi_level_percent": {"Ba 5d": 47, "Sn 5p": 32, "Sn 5s": 2, "the rest": 19}, "states_at_the_fermi_level_per_eV_per_atom_of_its_element": {"Ba 5d": 0.16, "Sn 5s": 0.01, "Sn 5p": 0.18}}, "structure": {"cell": {"a": 9.07, "c": 17.177}, "sites": [["Ba", "4c", 0, 0, 0], ["Ba", "16l", 0.1806, 0.6806, 0.1412], ["Sn", "4a", 0, 0, 0.25], ["Sn", "8h", 0.3857, 0.8857, 0]], "relaxed_in": "r²SCAN", "starting_structure": "a calculated one from the Materials Project"}, "ground_state": {"method": "r²SCAN", "program": "our DFT code", "energy_above_hull_meV_per_atom": 16, "magnetic_order": "none"}, "notes_on_the_results": {"notes": ["Within 1.5 eV of the Fermi level the density of states, per eV and atom and averaged over about 0.1 eV, is highest (1.66) at +1.40 eV. Within 1.5 eV of the Fermi level it is lowest (0.17) at −0.05 eV."]}, "run_times": {"this_property": ["Our DFT code, r²SCAN single point with density of states, 2 runs (16 atoms, 5×5×5 k-mesh, 8×8×8 k-mesh for the density of states): 37 to 56 s each on 16 vCPUs.", "Of these, the runs added for the analysis of the shells (methods run: r²SCAN) used 15 vCPU-minutes.", "Of these, the runs added for the analysis of the Fermi level (methods run: r²SCAN) used 9.9 vCPU-minutes.", "A calculation may also rest on runs that weren't added for it."]}}